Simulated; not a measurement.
{"formula": "Hf2CoNi", "space_group": "Fm-3m", "property": "Bader charges", "method": {"name": "r²SCAN, with Bader's analysis of the density", "program": "our DFT code", "known_error": "In our tests on over 100 crystals, our DFT code's and VASP's mean charges of an element differed by 0.01 e in the median, and by about 0.3 e at most, in perchlorates, where our DFT code's match a calculation with all the electrons."}, "notes": ["A Bader charge is not an oxidation state: in a salt it's usually smaller, and in an alloy it also counts how the atoms share the space.", "Our own script averages the atoms' charges, and gives any maximum of the density on a bond between two like atoms of a non-metal or metalloid to those atoms.", "Electrons between the atoms, as in an electride, count as an atom's unless the density has a maximum there.", "The values leave out spin–orbit coupling.", "The remaining notes are on the crystal's structure and ground state.", "r²SCAN puts the magnetic metals Cr, Fe and Co too low in energy beside many of their compounds, so one that has been made can seem unstable, most of all where that element is among its competing phases.", "r²SCAN can give a metal moments that are too large, or that the real one lacks, and can choose the wrong order."], "structure": {"cell": {"a": 6.328}, "sites": [["Hf", "8c", 0.25, 0.25, 0.25], ["Co", "4a", 0, 0, 0], ["Ni", "4b", 0.5, 0.5, 0.5]], "relaxed_in": "r²SCAN", "starting_structure": "a calculated one from the Alexandria database"}, "values": {"mean_charges_e": {"Hf": 1.36, "Co": -1.34, "Ni": -1.39}, "mean_basin_volumes_Å3": {"Hf": 14.2, "Co": 17.6, "Ni": 17.4}}, "ground_state": {"method": "r²SCAN", "program": "our DFT code", "energy_above_hull_meV_per_atom": 83, "magnetic_order": "ferrimagnetic"}, "notes_on_the_results": {"notes": ["The remaining notes are on the crystal's structure and ground state.", "Another structure of this formula, one built by analogy with a form of Zr₂CoNi, in space group Amm2, lies 18 meV per atom below the crystal."]}, "run_times": {"this_property": ["Our DFT code, r²SCAN single point with Bader charges (4 atoms, 16×16×16 k-mesh, spin-polarised): 97 s on 4 vCPUs (Intel Xeon)."]}}